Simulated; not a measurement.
{"formula": "Ba3SrSb2O9", "space_group": "P-1", "property": "point defect", "of": {"defect": "F on O's site", "site": ["O", "2i", 0.4151, 0.2602, 0.5713]}, "method": {"name": "r²SCAN supercell at one k-point, searched from several starting structures in PBEsol, relaxed in VASP, given its energies by single points in our DFT code, corrected for its size, and set against HSE06's band edges", "program": "VASP 6.6.1 for the supercells' structures, with our DFT code for their energies, our DFT code for the band edges and the permittivity, and pydefect 0.10.1 for the correction", "known_error": "Twenty donors' levels were 0.15 eV from measured ones on average, but the seven deeper than 0.1 eV were 0.4 off and the worst 1.4; formation energies were 0.5 eV off for Schottky and Frenkel pairs, nearly all in halides, and a like calculation of neutral oxygen vacancies was 0.8 eV off. All those tests but the oxygen vacancies' had VASP's energies for the supercells, and not our DFT code's. The cells weren't relaxed again in our DFT code, which would usually change the energies only slightly."}, "notes": ["The remaining notes are on the crystal's structure and ground state.", "The gap in r²SCAN is typically 20 to 30% too narrow, by our tests."], "caution": "Some of these results are doubtful; see the notes after them.", "structure": {"cell": {"a": 6.114, "b": 6.118, "c": 15.173, "alpha": 90.17, "beta": 91.99, "gamma": 119.79}, "sites": [["Ba", "2i", 0.0115, 1.005, 0.2498], ["Ba", "2i", 0.3087, 0.6465, 0.9067], ["Ba", "2i", 0.3567, 0.6781, 0.5976], ["Sr", "1a", 0, 0, 0], ["Sr", "1b", 0, 0, 0.5], ["Sb", "2i", 0.3087, 0.6493, 0.344], ["Sb", "2i", 0.3591, 0.6874, 0.1562], ["O", "2i", 0.0542, 0.5641, 0.2346], ["O", "2i", 0.0815, 0.327, 0.3939], ["O", "2i", 0.1761, 0.8421, 0.3981], ["O", "2i", 0.1774, 0.3999, 0.0767], ["O", "2i", 0.2756, 0.908, 0.0906], ["O", "2i", 0.3131, 0.1996, 0.891], ["O", "2i", 0.4151, 0.2602, 0.5713], ["O", "2i", 0.4378, 0.486, 0.2544], ["O", "2i", 0.5151, 0.9468, 0.2612]], "relaxed_in": "r²SCAN", "starting_structure": "a measured one from the Crystallography Open Database"}, "values": {"host_band_gap_eV": 5.12, "stable_charges": [1, -1], "transition_levels": [{"charges": "+1/-1", "above_valence_band_eV": 3.43, "below_conduction_band_eV": 1.7}], "formation_energy_with_fermi_level_at_valence_band_top_eV": {"+1": -2.03, "0": 1.98, "-1": 4.82}, "formation_energy_with_fermi_level_in_mid_gap_eV": 0.53, "growth_for_these_energies": {"favours_the_defect": "most", "chemical_potentials_from_elements_at_0_K_eV": {"F": -4.34, "O": -2.43}, "in_equilibrium_with": ["solid BaF₂ from the Materials Project", "solid SrF₂ from the Materials Project", "solid Ba₂Sb₂O₅ from the Materials Project"]}}, "ground_state": {"method": "r²SCAN", "program": "our DFT code", "energy_above_hull_meV_per_atom": 0, "magnetic_order": "none"}, "notes_on_the_results": {"notes": ["Charges from +1 to −1 were calculated, in a supercell of 90 atoms whose images lie 10.6 Å apart. There, at one mean-value k-point, away from Γ, VASP relaxed 13 defect structures with PBEsol, and then, with r²SCAN, the best at each charge that the defect held. A relaxation stops, often at its first step in the second functional, once it is predicted to gain under 4 meV more in the first or 8 meV in the second, and that gain is counted. One that runs out of steps may have up to 50 meV left. The size correction (after Kumagai and Oba) uses a static permittivity of 16 to 28 by axis. Of three sites it is on the one that is lowest at a charge of +1, by 0.03 and 0.05 eV in PBEsol. Its other charges were started only there, and on another site its levels may differ. Of the nine sites that O has, only three were calculated.", "Aligned by the mean electrostatic potential, HSE06's valence-band top lies 0.80 eV below r²SCAN's, and its conduction-band bottom 0.24 eV above r²SCAN's, whose gap is 4.09 eV with the supercell's settings. These values leave out spin–orbit coupling, which hardly changes the ground state's gap. Unless it is said below, a deep level stays put while those edges move, so its depth changes by that edge's shift.", "The formation energies and levels are from single points in our DFT code with r²SCAN, at the same k-point, on the structures that VASP relaxed: the perfect cell's and the defect's at charges of +1, 0 and −1. The elements' energies are our DFT code's too, as the chemical potentials are. The structures, the spins and the orbitals that decide which states count are VASP's. So are r²SCAN's own gap and band edges above.", "The level (+1/−1) takes more than one electron at once (negative U), and there the charge 0 lies 0.58 eV higher.", "At a charge of +1, it has 1 Sb at 2.07 Å, 1 Sr at 2.48 Å and 1 Ba at 2.85 Å, where O had 1 Sb at 1.93 Å, 1 Sr at 2.44 Å and 1 Ba at 2.78 Å. At a charge of −1, it has 1 Sr at 2.40 Å, 2 Ba at 2.55 to 2.69 Å, 1 Sb at 2.65 Å and 3 O at 2.75 to 2.92 Å, where O had 1 Sb at 1.93 Å, 1 Sr at 2.44 Å, 1 Ba at 2.78 Å and 1 O at 2.89 Å (of which 1 Ba is now 4.32 Å away), and lies 1.5 Å off the site.", "F₂ and O₂ are taken as no richer than at 1000 K and 1 bar, and all else is at 0 K. With the Fermi level less than 2.03 eV above the valence-band top, or less than 0.30 eV below the conduction-band bottom, its energy is below zero, so it would form until it had pushed the Fermi level back.", "Only the nearest neighbours are listed, so longer bonds may be left out. HSE06 often makes so wide a gap too narrow, by a few tenths of an eV or, in the widest, by over 2 eV, so levels may lie further from one edge or both than is given, and one just inside the true gap may be missed. The edges' error also passes into the formation energies of charged states, and of those with a shallow or localised carrier."]}, "run_times": {"this_property": ["Our DFT code, r²SCAN single point (30 atoms, 24 k-points): 8 s on 16 vCPUs (Intel Xeon).", "Our DFT code, HSE06 single point with band energies (30 atoms, 12 k-points, bands at 4 k-points): 5.0 min on 16 vCPUs (Intel Xeon).", "Our DFT code, r²SCAN single point with band energies (30 atoms, 50 k-points, bands at 4 k-points): 22 s on 16 vCPUs (Intel Xeon).", "Our DFT code, r²SCAN DFPT Γ-point phonons, permittivity and Born charges with their ground state (30 atoms, 24 k-points, further k-points of its own for the field's response): 2.7 min on 16 vCPUs (AMD EPYC).", "pydefect, finite-size charge corrections, 12 runs: 2 to 3 s each on 4 vCPUs, summing to 25 s.", "Our DFT code, r²SCAN single point, 4 runs (90 atoms, 1 k-point): from 90 s (charged cell) to 3.0 min (spin-polarised) on 4 vCPUs (Intel Xeon), summing to 7.7 min.", "Its runs, timed or not, include those on the perfect crystal, and any on an element, but not those behind its hull of competing phases."]}}